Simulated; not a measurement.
{"formula": "KPO2F2", "space_group": "Pnma", "property": "Seebeck coefficient against doping and temperature", "of": {"carriers": "holes"}, "method": {"name": "Boltzmann equation at a constant relaxation time, on HSE06's bands with spin–orbit coupling, as our own script fitted them to its levels and r²SCAN's", "program": "The DFT code and BoltzTraP2 26.3.1", "known_error": "In our only tests with gaps over 1 eV in r²SCAN, on three oxides and TiCoSb, whose gaps reach 2.2 eV, it fell short of all 14 measured coefficients, typically by a third."}, "notes": ["BoltzTraP2 interpolated the bands from 56 k-points that symmetry leaves distinct, and misses further points near the edges by about 1 meV.", "Each mass is that of one parabolic band with as many holes and the same conductivity or Seebeck coefficient.", "While one sign of carrier conducts, the coefficient depends on how the relaxation time changes with energy, and not on its length. The second set of values has scattering in proportion to the density of states, which in doped crystals missed measurements by more, nearly always falling short, and sometimes had the wrong sign.", "Doping only moves the Fermi level in the static crystal's bands, which is crude at 10²¹ per cm³. Phonon drag and polarons are left out, and whether the crystal can be so doped or so heated isn't calculated.", "The remaining notes are on the crystal's structure and ground state.", "The gap in r²SCAN is typically 20 to 30% too narrow, by our tests."], "caution": "Some of these results are doubtful; see the notes after them.", "values": {"net_doping_per_cm3": [1e+18, 1e+19, 1e+20, 1e+21], "seebeck_coefficient_microvolt_per_K": {"300 K": [766, 568, 369, 169], "600 K": [807, 609, 410, 209], "900 K": [826, 628, 429, 228]}, "seebeck_coefficient_with_scattering_by_density_of_states_microvolt_per_K": {"300 K": [750, 552, 353, 155], "600 K": [792, 593, 394, 193], "900 K": [812, 614, 415, 213]}, "seebeck_coefficient_by_axis_microvolt_per_K": {"a": {"300 K": [764, 565, 367, 168], "600 K": [820, 622, 423, 225], "900 K": [854, 656, 458, 260]}, "b": {"300 K": [771, 572, 374, 175], "600 K": [809, 611, 412, 211], "900 K": [826, 628, 429, 227]}, "c": {"300 K": [753, 555, 356, 152], "600 K": [798, 599, 401, 201], "900 K": [821, 623, 424, 223]}}, "conductivity_over_relaxation_time_1e18_per_ohm_m_s": {"300 K": [0.0035, 0.035, 0.35, 3.2], "600 K": [0.0023, 0.023, 0.23, 2.1], "900 K": [0.0015, 0.015, 0.15, 1.4]}, "conductivity_over_relaxation_time_by_axis_1e18_per_ohm_m_s": {"a": {"300 K": [0.00034, 0.0034, 0.034, 0.31], "600 K": [0.00023, 0.0023, 0.023, 0.22], "900 K": [0.00017, 0.0017, 0.017, 0.16]}, "b": {"300 K": [0.0077, 0.077, 0.76, 7.2], "600 K": [0.0051, 0.051, 0.51, 4.7], "900 K": [0.0035, 0.035, 0.35, 3.2]}, "c": {"300 K": [0.0025, 0.025, 0.25, 2.2], "600 K": [0.0015, 0.015, 0.15, 1.3], "900 K": [0.00097, 0.0097, 0.097, 0.89]}}, "fermi_level_below_the_valence_band_top_eV": {"300 K": [-0.18, -0.12, -0.06, 0.0], "600 K": [-0.41, -0.29, -0.17, -0.05], "900 K": [-0.66, -0.48, -0.3, -0.11]}, "conductivity_mass_in_electron_masses": {"300 K": [8.0, 8.0, 8.1, 8.7], "600 K": [12, 12, 12, 13], "900 K": [18, 18, 18, 20]}, "seebeck_mass_in_electron_masses": {"300 K": [8.3, 8.3, 8.2, 7.3], "600 K": [5.7, 5.7, 5.6, 5.2], "900 K": [4.4, 4.4, 4.3, 4.1]}, "highest_power_factor_over_relaxation_time_1e10_W_per_m_K2_s": {"300 K": 9.4, "600 K": 9.2, "900 K": 7.4}, "doping_at_that_power_factor_per_cm3": {"300 K": 8e+20, "600 K": 1e+21, "900 K": 1e+21}, "seebeck_coefficient_at_that_power_factor_microvolt_per_K": {"300 K": 186, "600 K": 209, "900 K": 228}, "gap_of_these_bands_eV": 7.38}, "structure": {"cell": {"a": 7.803, "b": 6.218, "c": 7.624}, "sites": [["K", "4c", 0.145, 0.25, 0.1396], ["P", "4c", 0.1012, 0.25, 0.6902], ["O", "8d", 0.1039, 0.0419, 0.7834], ["F", "4c", 0.2492, 0.25, 0.5501], ["F", "4c", 0.4479, 0.25, 0.9442]], "relaxed_in": "r²SCAN", "starting_structure": "a measured one from the Crystallography Open Database"}, "ground_state": {"method": "r²SCAN", "program": "dft", "energy_above_hull_meV_per_atom": 4, "magnetic_order": "none"}, "notes_on_the_results": {"notes": ["The holes are so heavy that they may hop rather than move in bands, which the calculation assumes.", "The bands are r²SCAN's, corrected by a fit to HSE06's own levels at 38 k-points. Near the edges the fit misses a point that is left out of it by about 1 meV, on average.", "The bands have a gap of 7.38 eV, against a gap of 6.23 eV in r²SCAN with spin–orbit coupling.", "Within 0.3 eV of their top, the valence bands have maxima at the zone-boundary point k = (0, 0, 0.5) (one valley), at the zone-boundary point k = (0.5, 0, 0.5) (one valley) and at Γ (one valley, 0.13 eV lower). Here k is in the reciprocal axes of the conventional cell. Valleys with a barrier of under 15 meV between them count as one.", "The values without an axis are for grains of all orientations side by side. It can conduct under 5% as well along a as it does at best, so the coefficient there is of little use.", "The highest power factor is sought among the dopings of 10¹⁷ to 10²¹ per cm³ that give the coefficient the carriers' own sign, and leave the Fermi level within 0.5 eV of the gap. At 600 and 900 K it is still rising at one of those limits."]}, "run_times": {"this_property": ["r²SCAN+SOC single point with band energies, 3 runs (24 atoms, 36 k-points): from 13 s (bands at 8 k-points) to 31 s (bands at 62 k-points) on 16 vCPUs (AMD EPYC), summing to 67 s.", "Gaussian-process model of a hybrid's correction to the bands, 3 runs: 1 s each on 4 vCPUs (AMD EPYC), summing to 3 s.", "HSE06+SOC single point with band energies, 5 runs (24 atoms, 3×3×3 k-mesh, bands at 6 k-points, light settings): 75 s to 3.8 min each on 32 vCPUs, summing to 11 min.", "BoltzTraP2, band interpolation and Boltzmann transport (24 atoms, 10 bands, 56 irreducible k-points): 3 s on 4 vCPUs (AMD EPYC).", "BoltzTraP2, band interpolation and search for valleys (24 atoms, 10 bands, 56 irreducible k-points): 2 s on 4 vCPUs (AMD EPYC).", "Together these used 5.9 vCPU-hours."]}}